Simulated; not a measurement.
{"formula": "MnTiSe3", "space_group": "C2/m", "property": "Bader charges", "method": {"name": "r²SCAN, with Bader's analysis of the density", "program": "our DFT code", "known_error": "In our tests on over 100 crystals, our DFT code's and VASP's mean charges of an element differed by 0.01 e in the median, and by about 0.3 e at most, in perchlorates, where our DFT code's match a calculation with all the electrons."}, "notes": ["A Bader charge is not an oxidation state: in a salt it's usually smaller, and in an alloy it also counts how the atoms share the space.", "Our own script averages the atoms' charges, and gives any maximum of the density on a bond between two like atoms of a non-metal or metalloid to those atoms.", "The remaining notes are on the crystal's structure and ground state.", "r²SCAN can choose the wrong magnetic order, or give one to a crystal that really has none."], "caution": "The crystal's structure or ground state is in some doubt; see the notes after the results.", "structure": {"cell": {"a": 6.392, "b": 11.482, "c": 6.46, "beta": 109.53}, "sites": [["Mn", "4g", 0, 0.1615, 0], ["Ti", "4h", 0, 0.339, 0.5], ["Se", "4i", 0.2663, 0, 0.2569], ["Se", "8j", 0.2486, 0.3189, 0.2598]], "relaxed_in": "r²SCAN", "starting_structure": "a calculated one from the Alexandria database"}, "values": {"mean_charges_e": {"Mn": 1.2, "Ti": 1.74, "Se": -0.98}, "mean_basin_volumes_Å3": {"Mn": 12.0, "Ti": 9.8, "Se": 29.9}}, "ground_state": {"method": "r²SCAN", "program": "our DFT code", "energy_above_hull_meV_per_atom": 105, "magnetic_order": "antiferromagnetic", "kind_of_order_is_decided_in_this_method": false}, "notes_on_the_results": {"notes": ["The remaining notes are on the crystal's structure and ground state.", "The magnetic order is undecided, since the lowest states are too close to rank with confidence.", "Calculated moments can open a gap as narrow as this crystal's in one that is really a metal, as r²SCAN's do in TaSe₂, though a real gap may also be wider."]}, "run_times": {"this_property": ["Our DFT code, r²SCAN single point with Bader charges (20 atoms, 256 k-points, spin-polarised): 91 s on 16 vCPUs (AMD EPYC)."]}}